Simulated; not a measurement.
{"formula": "Mg2Sn3O8", "space_group": "P6_3mc", "property": "Seebeck coefficient against doping and temperature", "of": {"carriers": "holes"}, "method": {"name": "Boltzmann equation at a constant relaxation time, on HSE06's bands with spin–orbit coupling, as our own script fitted them to its levels and r²SCAN's", "program": "The DFT code and BoltzTraP2 26.3.1", "known_error": "In our only tests with gaps over 1 eV in r²SCAN, on three oxides and TiCoSb, whose gaps reach 2.2 eV, it fell short of all 14 measured coefficients, typically by a third."}, "notes": ["BoltzTraP2 interpolated the bands from 55 k-points that symmetry leaves distinct, and misses further points near the edges by about 3 meV.", "Each mass is that of one parabolic band with as many holes and the same conductivity or Seebeck coefficient.", "The values without an axis are for grains of all orientations side by side.", "While one sign of carrier conducts, the coefficient depends on how the relaxation time changes with energy, and not on its length. The second set of values has scattering in proportion to the density of states, which in doped crystals missed measurements by more, nearly always falling short, and sometimes had the wrong sign.", "Doping only moves the Fermi level in the static crystal's bands, which is crude at 10²¹ per cm³. Phonon drag and polarons are left out, and whether the crystal can be so doped or so heated isn't calculated.", "The remaining notes are on the crystal's structure and ground state.", "The gap in r²SCAN is typically 20 to 30% too narrow, by our tests."], "caution": "Some of these results are doubtful; see the notes after them.", "structure": {"cell": {"a": 6.245, "c": 9.33}, "sites": [["Mg", "2b", "1/3", "2/3", 0], ["Mg", "2b", "1/3", "2/3", 0.3733], ["Sn", "6c", 0.1644, 0.8356, 0.6597], ["O", "2a", 0, 0, 0.0455], ["O", "2b", "1/3", "2/3", 0.7798], ["O", "6c", 0.1692, 0.8308, 0.2618], ["O", "6c", 0.4817, 0.5183, 0.5326]], "relaxed_in": "r²SCAN", "starting_structure": "a calculated one from the Materials Project"}, "values": {"net_doping_per_cm3": [1e+18, 1e+19, 1e+20, 1e+21], "seebeck_coefficient_microvolt_per_K": {"300 K": [800, 602, 405, 216], "600 K": [865, 667, 468, 270], "900 K": [897, 699, 500, 302]}, "seebeck_coefficient_with_scattering_by_density_of_states_microvolt_per_K": {"300 K": [709, 511, 314, 134], "600 K": [835, 637, 439, 248], "900 K": [902, 704, 506, 311]}, "seebeck_coefficient_by_axis_microvolt_per_K": {"a": {"300 K": [790, 592, 394, 205], "600 K": [876, 678, 480, 284], "900 K": [925, 727, 529, 332]}, "c": {"300 K": [805, 607, 410, 222], "600 K": [860, 661, 463, 264], "900 K": [882, 684, 485, 286]}}, "conductivity_over_relaxation_time_1e18_per_ohm_m_s": {"300 K": [0.0037, 0.037, 0.37, 3.4], "600 K": [0.0022, 0.022, 0.22, 2.1], "900 K": [0.0016, 0.016, 0.16, 1.6]}, "conductivity_over_relaxation_time_by_axis_1e18_per_ohm_m_s": {"a": {"300 K": [0.0018, 0.018, 0.17, 1.5], "600 K": [0.001, 0.01, 0.1, 0.97], "900 K": [0.00084, 0.0084, 0.084, 0.82]}, "c": {"300 K": [0.0077, 0.077, 0.76, 7.0], "600 K": [0.0045, 0.045, 0.45, 4.3], "900 K": [0.0032, 0.032, 0.32, 3.1]}}, "fermi_level_below_the_valence_band_top_eV": {"300 K": [-0.18, -0.12, -0.06, 0.01], "600 K": [-0.42, -0.3, -0.18, -0.06], "900 K": [-0.68, -0.5, -0.32, -0.14]}, "conductivity_mass_in_electron_masses": {"300 K": [7.5, 7.5, 7.6, 8.4], "600 K": [13, 13, 13, 14], "900 K": [17, 17, 17, 18]}, "seebeck_mass_in_electron_masses": {"300 K": [11, 11, 11, 11], "600 K": [8.9, 8.9, 8.9, 8.6], "900 K": [7.6, 7.6, 7.6, 7.4]}, "highest_power_factor_over_relaxation_time_1e10_W_per_m_K2_s": {"300 K": 16, "600 K": 15, "900 K": 14}, "doping_at_that_power_factor_per_cm3": {"300 K": 1e+21, "600 K": 1e+21, "900 K": 1e+21}, "seebeck_coefficient_at_that_power_factor_microvolt_per_K": {"300 K": 216, "600 K": 270, "900 K": 302}, "gap_of_these_bands_eV": 3.96}, "ground_state": {"method": "r²SCAN", "program": "dft", "energy_above_hull_meV_per_atom": 67, "magnetic_order": "none"}, "notes_on_the_results": {"notes": ["The holes are so heavy that they may hop rather than move in bands, which the calculation assumes.", "The bands are r²SCAN's, corrected by a fit to HSE06's own levels at 36 k-points. Near the edges the fit misses a point that is left out of it by about 8 meV, on average.", "The bands have a gap of 3.96 eV, against a gap of 2.89 eV in r²SCAN with spin–orbit coupling.", "Within 0.3 eV of their top, the valence bands have maxima at Γ (one valley, shared by 2 bands), at a point near k = (0.14, 0.14, 0) (one valley, in one spin–orbit branch, 0.07 eV lower), at L (3 valleys, 0.08 eV lower), at M (3 valleys, 0.13 eV lower) and further off at other points. Here k is in the reciprocal axes of the conventional cell. Near the valence band's top the fit misses one of HSE06's own levels by 42 meV, so a valley there may be only the fit's, and the holes' masses and coefficients may be well off. Valleys with a barrier of under 15 meV between them count as one. Where the coupling parts the spins, a valley that is named for a point may lie beside it.", "The highest power factor is sought among the dopings of 10¹⁷ to 10²¹ per cm³ that give the coefficient the carriers' own sign, and leave the Fermi level within 0.5 eV of the gap. At 300, 600 and 900 K it is still rising at one of those limits.", "The remaining notes are on the crystal's structure and ground state.", "Learned potentials relaxed some other structures of this formula and put them higher, and DFT didn't calculate them, so one may still be lower."]}, "run_times": {"this_property": ["r²SCAN+SOC single point with band energies, 4 runs (26 atoms, 48 k-points): from 37 s (bands at 6 k-points) to 66 s (bands at 21 k-points) on 16 vCPUs, summing to 3.2 min.", "Gaussian-process model of a hybrid's correction to the bands, 3 runs: 1 to 2 s each on 4 vCPUs (AMD EPYC), summing to 5 s.", "HSE06+SOC single point with band energies, 5 runs (26 atoms, 18 k-points, bands at 6 k-points, light settings): 2.0 to 5.7 min each on 32 vCPUs, summing to 22 min.", "BoltzTraP2, band interpolation and Boltzmann transport (26 atoms, 48 bands, 55 irreducible k-points): 13 s on 4 vCPUs (AMD EPYC).", "BoltzTraP2, band interpolation and search for valleys (26 atoms, 48 bands, 55 irreducible k-points): 3 s on 4 vCPUs (AMD EPYC).", "Together these used 12 vCPU-hours."]}}